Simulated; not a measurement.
{"formula": "C16H18O3", "space_group": "P2_1", "property": "orbital make-up of the electronic states", "method": {"name": "r²SCAN+rVV10, with Löwdin's projections of the states", "program": "our DFT code", "known_error": "In our tests on 61 crystals, our DFT code and VASP agreed within 0.05 eV on a centre and 1 point on a share nine times in ten, but another choice of orbitals often changes a share by 10 to 60% of itself, and typically moves a centre by 0.1 eV, or by 0.3 for an early metal's d and 0.7 for a metal's p."}, "notes": ["Our DFT code projects the states on free atoms' orbitals, made orthogonal by Löwdin's method, and our own script averages over energy, so counts and shares are approximate.", "A shell's centre is the mean energy of the middle 80% of its filled states, over all its element's atoms, and its marks are the means around their 10% and 90% points. Its count includes its share of the bonds, so a formally empty shell has one too.", "What a shell has below the lowest energy that is counted, as in the 2s bands of N, O and F, is left out, so its count can be short.", "Energies are from the valence-band top, and states are counted down to −12 eV. A shell may have gaps between its marks, so its centre is a mean and needn't be a level. Weight in a distant band can pull a mark far out, and the centre too.", "The shares of the highest filled and the lowest empty state are means over any states that are degenerate with them. Those within 0.3 eV can differ, since a flatter band nearby can outweigh that state.", "The rest of the states lies in shells that aren't named, such as most elements' outer s, or in no orbital, as between the atoms.", "The remaining notes are on the crystal's structure and ground state.", "In a crystal of molecules, the gap in r²SCAN+rVV10 was typically 35 to 45% narrower than by G₀W₀ in our tests."], "values": {"filled_shells": {"C 2p": {"electrons_per_atom": 2.8, "centre_eV": -5.41, "lower_mark_eV": -9.3, "upper_mark_eV": -1.7}, "H 1s": {"electrons_per_atom": 0.6, "centre_eV": -5.72, "lower_mark_eV": -9.3, "upper_mark_eV": -3.0}, "O 2p": {"electrons_per_atom": 4.3, "centre_eV": -5.26, "lower_mark_eV": -9.0, "upper_mark_eV": -1.8}}, "shares_within_0.3_eV_of_the_valence_band_top_percent": {"C 2p": 77, "O 2p": 16, "H 1s": 5, "the rest": 1}, "shares_within_0.3_eV_of_the_conduction_band_bottom_percent": {"C 2p": 84, "O 2p": 6, "H 1s": 3, "the rest": 6}, "shares_of_the_highest_filled_state_percent": {"C 2p": 79, "O 2p": 15, "H 1s": 5, "the rest": 1}, "shares_of_the_lowest_empty_state_percent": {"C 2p": 83, "O 2p": 6, "H 1s": 4, "the rest": 6}}, "structure": {"cell": {"a": 8.648, "b": 5.01, "c": 14.232, "beta": 104.68}, "sites": [["C", "2a", 0.0095, 0, 0.1743], ["C", "2a", 0.0285, 0.1694, 0.706], ["C", "2a", 0.058, 0.6496, 0.9142], ["C", "2a", 0.0828, 0.2999, 0.7949], ["C", "2a", 0.1244, 0.9596, 0.6705], ["C", "2a", 0.1237, 0.7423, 0.3512], ["C", "2a", 0.1631, 0.0684, 0.2303], ["C", "2a", 0.1919, 0.5713, 0.9783], ["C", "2a", 0.191, 0.4374, 0.5093], ["C", "2a", 0.2149, 0.9377, 0.3191], ["C", "2a", 0.2219, 0.6524, 0.4439], ["C", "2a", 0.2523, 0.2545, 0.8558], ["C", "2a", 0.2709, 0.3156, 0.964], ["C", "2a", 0.3584, 0.7973, 0.4599], ["C", "2a", 0.3666, 0.4247, 0.8144], ["C", "2a", 0.3865, 0.3677, 0.2514], ["H", "2a", -0.0042, 0.8284, 0.9269], ["H", "2a", 0.091, 0.7589, 0.6887], ["H", "2a", 0.1054, 0.9689, 0.592], ["H", "2a", 0.0932, 0.4862, 0.5422], ["H", "2a", 0.1602, 0.2499, 0.4697], ["H", "2a", 0.2143, 0.1532, 0.9955], ["H", "2a", 0.2523, 0.9811, 0.7022], ["H", "2a", 0.241, 0.6829, 0.0446], ["H", "2a", 0.2832, 0.044, 0.8517], ["H", "2a", 0.2976, 0.4028, 0.5683], ["H", "2a", 0.3602, 0.4686, 0.3134], ["H", "2a", 0.3432, 0.6363, 0.8225], ["H", "2a", 0.3495, 0.3839, 0.7371], ["H", "2a", 0.4253, 0.5108, 0.2047], ["H", "2a", 0.4646, 0.7993, 0.5193], ["H", "2a", 0.4799, 0.2196, 0.2766], ["H", "2a", 0.4915, 0.3879, 0.8516], ["H", "2a", 0.4839, 0.1571, 0.0085], ["O", "2a", 0.2456, 0.2487, 0.1916], ["O", "2a", 0.3593, 0.971, 0.3857], ["O", "2a", 0.4357, 0.3306, 0.0158]], "relaxed_in": "r²SCAN+rVV10", "starting_structure": "a measured one from the Crystallography Open Database"}, "ground_state": {"method": "r²SCAN+rVV10", "program": "our DFT code", "energy_above_hull_meV_per_atom": 183, "magnetic_order": "none"}, "notes_on_the_results": {"notes": ["The remaining notes are on the crystal's structure and ground state.", "Its volume ends 5% smaller than in the measured structure from which it began. The calculation leaves out thermal and zero-point expansion."]}, "run_times": {"this_property": ["Our DFT code, r²SCAN+rVV10 single point with density of states (74 atoms, 45 k-points, 308-point k-mesh for the density of states): 2.5 min on 16 vCPUs (AMD EPYC)."]}}